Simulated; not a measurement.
{"material": "amorphous Zn₄₆In₂₆Si₁₅Ga₁₃ oxide", "nominal_atomic_percent": {"Ga": 5.54, "In": 11.09, "O": 57.36, "Si": 6.4, "Zn": 19.62}, "how_its_cells_were_made": "The learned potential PET-MAD-S 1.6 cooled 6 melts of about 100 atoms (starting temperature 2800 to 3300 K) at 61 to 72 K/ps, with its pressure corrected to DFT's, to 45% of their starting temperature, and then to 300 K in a few ps. VASP, in r²SCAN+rVV10 without spin, then relaxed each glass's atoms and volume at 0 K. Springs kept the hot anions from pairing. So fast a quench leaves more disorder than a real glass has, and the composition may really crystallise or unmix.", "cell": "Number 5 of 6. One cell's values scatter about the glass's.", "atoms_in_the_cell": {"Ga": 6, "In": 12, "O": 59, "Si": 6, "Zn": 20}, "structure": {"method": "A learned potential's quench, last relaxed in r²SCAN+rVV10 by our DFT code.", "cubic_cell_side_angstrom": 10.832, "positions_angstrom": {"Ga": [[8.64, 0.32, 8.49], [4.64, 4.71, 6.38], [1.43, 7.03, 10.14], [8.88, 0.25, 2.97], [4.05, 7.51, 7.95], [8.68, 3.45, 7.81]], "In": [[1.22, 0.43, 1.73], [9.31, 2.39, 0.23], [5.48, 9.85, 2.58], [3.09, 0.55, 4.73], [4.15, 4.7, 9.73], [4.8, 5.78, 3.04], [2.32, 3.44, 3.96], [7.62, 8.2, 7.16], [9.76, 6.12, 0.93], [0.73, 4.18, 9.6], [4.46, 10.21, 10.45], [2.48, 8.4, 4.87]], "O": [[3.1, 6.52, 9.49], [0.82, 5.44, 0.35], [5.93, 7.7, 3.08], [8.7, 4.45, 4.39], [5.5, 8.42, 6.83], [9.46, 0.01, 4.67], [5.28, 0.81, 9.05], [2.16, 1.5, 3.12], [1.9, 1.07, 8.49], [10.22, 7.18, 9.96], [8.01, 0.95, 10.25], [4.02, 8.9, 1.25], [7.45, 10.23, 7.35], [4.49, 2.21, 4.01], [7.93, 7.26, 0.77], [3.85, 9.28, 8.64], [1.93, 10.12, 6.03], [1.02, 8.76, 9.06], [7.18, 3.73, 9.15], [5.04, 5.88, 7.85], [5.31, 0.67, 1.28], [0.29, 3.66, 3.85], [9.25, 9.66, 9.61], [1.52, 7.93, 0.94], [2.47, 3.13, 9.97], [6.02, 3.41, 5.93], [3.47, 4.32, 2.46], [5.2, 3.34, 0.16], [7.91, 7.38, 5.26], [4.81, 1.06, 6.28], [5.73, 6.16, 10.72], [0.34, 8.37, 4.71], [2.79, 7.34, 6.6], [8.7, 4.31, 0.91], [4.3, 3.49, 7.94], [0.83, 5.63, 8.19], [6.89, 1.25, 4.52], [10.04, 3.19, 6.34], [1.95, 9.52, 2.83], [4.32, 9.68, 4.35], [5.46, 5.88, 5.08], [9.93, 3.08, 9.13], [6.3, 9.01, 10.64], [7.88, 1.83, 7.48], [2.05, 2.09, 5.84], [8.3, 5.2, 7.17], [9.76, 8.1, 7.51], [10.19, 0.22, 7.38], [3.01, 4.66, 5.55], [9.65, 7.16, 2.74], [6.3, 4.32, 2.49], [8.73, 1.88, 2.17], [7.62, 9.83, 2.32], [3.07, 7.23, 3.13], [0.51, 1.68, 0.08], [7.37, 7.25, 9.01], [2.67, 0.46, 0.11], [10.21, 10.31, 1.85], [10.73, 5.62, 5.6]], "Si": [[2.7, 8.32, 1.95], [10.18, 4.16, 5.02], [10.24, 8.52, 9.04], [6.74, 7.45, 10.51], [5.64, 2.01, 5.15], [1.92, 1.58, 10.04]], "Zn": [[8.15, 0.7, 5.87], [0.4, 1.66, 6.71], [4.77, 2.84, 2.08], [6.16, 1.67, 10.63], [8.03, 3.53, 2.85], [5.64, 7.9, 5.0], [10.7, 9.86, 5.86], [7.8, 7.81, 2.69], [0.02, 8.71, 2.75], [2.1, 9.93, 7.97], [9.76, 7.07, 4.72], [9.98, 6.12, 7.46], [3.23, 2.07, 7.36], [6.82, 5.47, 8.5], [8.05, 9.96, 0.36], [1.77, 5.69, 6.52], [6.02, 2.44, 8.09], [7.32, 5.37, 5.35], [6.76, 4.54, 0.53], [5.4, 10.34, 7.49]]}}, "density": {"method": "The volume that VASP's r²SCAN+rVV10 gave after the learned potential's quench.", "known_error": "It was 4% from the measured density (root mean square) in 45 oxide glasses and dense films.", "g_per_cm3": 5.51}, "thermal_conductivity": {"method": "Calculated by the harmonic theory of Allen and Feldman, in r²SCAN+rVV10 without spin, by our plane-wave PAW DFT code. That relaxed the cell's atoms again at its volume, to 0.003 eV/Å, and found its force constants by perturbation theory, at 500 eV and Γ. They were interpolated to 4×4×4 wavevectors, with the long-ranged forces of the Born charges. A mode's diffusivity sums its couplings to the others by the heat flux, and we gave that sum's delta function a Gaussian's standard deviation of 1 meV, which is four spacings of the lower half of the modes. The modes have Bose–Einstein statistics, and the structure is frozen at every temperature. Anharmonicity, the long free paths of sound waves, any electrons' heat and a film's interfaces are left out.", "known_error": "It usually reads low, and it failed its check on films. For about 55 bulk oxide glasses at room temperature, it gave a median 0.8 of the measured value, and 0.65 to 1.1 for eight in ten. About a quarter of those were measured as diffusivities, which we multiplied by our own heat capacities. For 19 oxide and nitride films the median was 0.8 too, but that range was 0.5 to 1.6, and it predicted the changes between one laboratory's films no better than assuming none. In–Zn and In–Ga–Zn oxides read 0.45 to 0.75, and no oxide of Hf or Zr could be checked. Other temperatures are nearly unchecked, and the cold values can be much lower still, as Si₃N₄'s was at 100 K.", "at_300_k_w_per_m_k": 0.713, "along_x_y_and_z_at_300_k_w_per_m_k": [0.728, 0.699, 0.711], "by_temperature_w_per_m_k": {"100 K": 0.42, "150 K": 0.54, "200 K": 0.621, "250 K": 0.675, "300 K": 0.713, "400 K": 0.759, "500 K": 0.784, "600 K": 0.799}}, "dielectric_response": {"method": "Perturbation theory in r²SCAN+rVV10 by our DFT code, on a shifted 2×2×2 mesh, with the ions' part from the harmonic modes at Γ. One soft mode can dominate that part in a cell.", "known_error": "These weren't themselves checked against measurements. In 356 oxide cells both constants were a median 2% above those of a method in VASP, whose static constant erred by about 25% against measured oxides. That one was 1.6 to 1.8 times too high for five of nine films with much La or Zr, and only 0.4 to 0.6 of the four highest measured constants, those of Nb₂O₅, SrTa₂O₆, LaLuO₃ and a bismuth borate.", "electronic_dielectric_constant": 3.81, "static_dielectric_constant": 12.3, "mean_born_charges_e": {"Ga": 3.02, "In": 3.21, "O": -2.0, "Si": 3.17, "Zn": 2.11}}, "run_times": ["r²SCAN+rVV10 relaxation, perturbation theory with a field and Allen–Feldman sums in our DFT code (103 atoms): 701 s on 16 vCPUs (AMD EPYC)."]}